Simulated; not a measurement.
{"formula": "SrCaPd2Zn2", "space_group": "P-3m1", "property": "electric field gradients and quadrupole couplings", "method": {"name": "r²SCAN", "program": "our DFT code", "known_error": "In our tests on 74 crystals, 83 quadrupole couplings of various elements lay typically 10% from the measured ones, and within 25% four times in five, though small ones can be far off."}, "notes": ["The gradients are for atoms at rest. Vzz is the tensor's principal value of largest size. A coupling is the size of eQVzz/h, for the isotope's tabulated quadrupole moment Q (Stone, IAEA, INDC(NDS)-0833, 2021).", "The gradient at Pd is what is left of large parts that cancel. In our repeats of gradients over 0.3 × 10²¹ V/m² that passed our other checks, our DFT code's and VASP's sizes differed by over a quarter at 3 of 36 sites of Pd and 12 of 55 of Pt."], "caution": "Some of these results are doubtful; see the notes after them.", "structure": {"cell": {"a": 4.382, "c": 8.071}, "sites": [["Sr", "1a", 0, 0, 0], ["Ca", "1b", 0, 0, 0.5], ["Pd", "2d", "1/3", "2/3", 0.2743], ["Zn", "2d", "1/3", "2/3", 0.7254]], "relaxed_in": "r²SCAN", "starting_structure": "a calculated one from the Alexandria database"}, "values": {"sites": {"Sr": {"Vzz_1e21_V_per_m2": -4.22, "asymmetry": 0.0, "isotope": "87Sr", "quadrupole_coupling_size_MHz": 31.1, "highest_NQR_line_MHz": 5.19}, "Ca": {"Vzz_1e21_V_per_m2": -0.49, "asymmetry": 0.0, "isotope": "43Ca", "quadrupole_coupling_size_MHz": 0.48, "highest_NQR_line_MHz": 0.103}, "Pd": {"Vzz_1e21_V_per_m2": 4.2, "asymmetry": 0.0, "isotope": "105Pd", "quadrupole_coupling_size_MHz": 67.0, "highest_NQR_line_MHz": 20.1}, "Zn": {"Vzz_1e21_V_per_m2": 7.19, "asymmetry": 0.0, "Vzz_axis": "along c", "isotope": "67Zn", "quadrupole_coupling_size_MHz": 21.2, "highest_NQR_line_MHz": 6.36}}}, "ground_state": {"method": "r²SCAN", "program": "our DFT code", "energy_above_hull_meV_per_atom": 22, "magnetic_order": "none"}, "notes_on_the_results": {"notes": ["At Sr, Ca and Pd, a coarser mesh of k-points may change the gradient by up to a quarter, or by 0.04 × 10²¹ V/m² where it is small."]}, "run_times": {"this_property": ["Our DFT code, r²SCAN single point with electric field gradients (6 atoms, 3,630 k-points): 14 s on 16 vCPUs (AMD EPYC).", "Our DFT code, r²SCAN single point with electric field gradients (6 atoms, 1,800 k-points): 26 s on 4 vCPUs (AMD EPYC).", "Together these used 5.5 vCPU-minutes."]}}